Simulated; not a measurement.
{"material": "amorphous SiO₂/largely crystalline HfO₂ with an oxide layer of 50% Al and 50% B", "family": "dipole layers between amorphous silica and largely crystalline hafnia", "design": {"dopant": "Al", "codopant": "B", "share": 50}, "added_cations_1e14_per_cm2": {"Al": 3.63, "B": 3.63}, "method": "Learned potentials made this structure. NEP89 quenched the two films, and PET-MAD relaxed them, and then, with every mass set to 25 u, melted the middle of the stack at 5000 K, held it at 3200 K for 4.5 ps, cooled it to 1400 K in 9 ps and then to 100 K, and relaxed it. r²SCAN at 500 eV (PAW, Γ point, dipole correction) then relaxed it for up to 12 steps, towards 0.12 eV/Å. Atoms tagged 0 stayed where the potentials put them, and those tagged 2 moved as one body. The undoped stacks' and crystalline oxides' values were calculated beforehand in the DFT code, with the same PAW files. A threshold shift is the vacuum step of a blank, which is the same stack with a layer of HfO₂, less this stack's.", "check_against_measurements": "This method missed its check: for six elements, differences between mean shifts were 0.32 V off, where 0.25 was allowed and predicting no change gives 0.44. That supports a large change's direction, and not its size. The other quantities are unchecked. Measured with Al alone, in other stacks: +40 mV for each 10¹⁴/cm² (Suarez-Segovia et al., IEEE Electron Device Letters), and +0.12 V for 0.56 nm of its oxide (Zheng et al., IEEE Transactions on Electron Devices, 2022). No measured shift was compared for B.", "limits": "There is no silicon channel, gate metal or fixed charge, and the layer was put at the interface by hand. The potentials have no explicit long-range electrostatics. PET-MAD's energies favour large dipoles more than r²SCAN's do, so it probably exaggerates differences between layers. The slab's free faces can set its gap. The melt's height is fixed by an assumed volume for each oxide, which the added thickness mostly repeats.", "note": "This is one small glass. Its step scatters from glass to glass by 0.6 to 1.2 V, depending on the layer, so only the mean of many is a prediction. A state's shares are as the DFT code divides it among the atoms, and another division would give other shares.", "zero_of_the_shifts": "The blank only adds HfO₂ to HfO₂, which should shift nothing, yet its vacuum step lies 0.26 ± 0.05 V from that of the stack with no layer, for an unknown cause. So the zero of these shifts is unsure by about that much, and those from the blank were mostly more negative than the measured ones.", "threshold_shift_of_all_cells_V": {"mean": 0.003, "standard_error": 0.094, "cells": 128, "mean_from_the_stack_with_no_layer": 0.268}, "r2SCAN": {"vacuum_step_hafnia_less_silica_eV": -2.115, "slab_gap_eV": 3.428, "highest_filled_state_shares": {"O": 0.93, "Si": 0.07, "Hf": 0.0, "Al": 0.0, "B": 0.0}, "lowest_empty_state_shares": {"O": 0.4, "Si": 0.0, "Hf": 0.6, "Al": 0.0, "B": 0.0}, "threshold_shift_V": 0.274, "largest_force_left_eV_per_angstrom": 0.099, "dopants": {"Al": {"effective_coordination_number": 4.27, "oxygen_bond_angstrom": 1.807, "share_of_its_oxygens_on_Si": 0.29, "share_of_its_oxygens_on_Hf": 0.71}, "B": {"effective_coordination_number": 2.86, "oxygen_bond_angstrom": 1.361, "share_of_its_oxygens_on_Si": 0.5, "share_of_its_oxygens_on_Hf": 0.5}}, "Si_O_Si_bridges": 41, "oxygens_on_one_Si": 13, "O_O_bonds": 0}, "structure_from_the_learned_potentials": {"cell_angstrom": [10.5, 10.5, 29.0], "elements": "O Si O Si O O Si Si O Si O Si O O O O Si O O O O Si Si O O O Si O O O O O Si O O O O Si O O O O Si O O Si Si Si O O O Si O O Si O O O O O O Si Si O O O O O Si Si Si Si O Hf O O Hf O O O Hf Hf O O O Hf O Hf O Hf O O Hf O O O O Hf O O O O O Hf Hf O O Hf Hf O O Hf Hf O Hf O O Hf O O O O O O O O Hf O Hf O Hf O O O O O O Hf O O O Hf Hf Hf O O O Al O Al Al B O O O O B B Al B O O O O", "tags": "00111000011111000101011110011001010101110110101111110011011000000000001111222222211212111121222212111111212122222222212111122221112212121111211111111111111111111111", "positions_angstrom": [[10.264, 2.8, 5.641], [2.263, 7.018, 7.186], [5.649, 6.261, 14.942], [7.163, 10.445, 12.472], [4.327, 8.019, 10.76], [3.798, 2.827, 8.431], [10.419, 5.594, 7.681], [8.931, 3.667, 6.15], [3.517, 6.931, 6.183], [6.764, 5.29, 14.385], [3.519, 3.309, 11.025], [4.221, 2.349, 9.92], [8.14, 3.999, 11.557], [5.862, 2.06, 9.945], [2.628, 7.058, 8.766], [5.298, 7.05, 8.007], [6.586, 6.3, 8.599], [8.207, 9.339, 12.967], [7.691, 7.498, 8.664], [8.84, 6.486, 10.842], [1.378, 5.684, 7.002], [0.706, 1.184, 12.418], [5.807, 0.329, 15.212], [9.095, 2.245, 9.995], [0.428, 0.262, 11.137], [4.754, 1.205, 6.489], [3.985, 2.627, 6.826], [6.432, 10.127, 11.053], [0.434, 0.32, 13.764], [5.816, 10.239, 8.46], [1.142, 0.468, 6.272], [4.874, 9.69, 15.927], [9.658, 3.0, 8.711], [2.003, 2.046, 15.936], [2.437, 2.69, 6.278], [2.245, 1.582, 12.449], [10.167, 6.987, 8.458], [7.62, 5.518, 11.364], [3.955, 0.71, 10.146], [6.031, 0.011, 13.651], [7.506, 3.908, 5.364], [1.586, 8.426, 10.715], [5.584, 0.404, 9.936], [3.308, 9.922, 7.582], [10.208, 2.462, 12.345], [5.055, 7.336, 6.419], [0.517, 9.528, 10.141], [9.044, 7.456, 9.553], [6.533, 5.655, 10.124], [7.847, 1.415, 12.268], [9.533, 8.902, 10.048], [3.176, 2.895, 12.596], [1.452, 8.335, 6.678], [1.031, 9.946, 8.678], [2.967, 7.868, 10.112], [2.452, 3.878, 13.639], [5.306, 8.948, 6.196], [5.256, 1.837, 15.341], [7.138, 5.871, 12.874], [5.923, 6.235, 5.554], [10.247, 4.506, 8.864], [1.723, 9.815, 7.256], [6.281, 4.722, 6.125], [6.855, 5.044, 7.614], [4.933, 3.802, 6.197], [8.547, 2.899, 7.533], [9.44, 5.187, 6.46], [0.447, 2.175, 8.126], [0.943, 2.064, 6.557], [4.836, 10.209, 7.154], [10.335, 0.248, 15.221], [8.774, 2.534, 11.56], [4.174, 5.468, 19.969], [0.317, 8.778, 17.485], [0.69, 6.492, 23.573], [0.685, 8.933, 23.634], [9.44, 2.545, 23.212], [2.436, 6.541, 21.614], [4.186, 6.49, 23.571], [2.437, 1.293, 21.63], [2.436, 7.787, 23.203], [4.064, 4.206, 18.156], [2.406, 5.57, 18.123], [9.436, 9.266, 21.821], [6.224, 3.762, 14.314], [5.939, 2.545, 23.212], [4.14, 8.059, 19.622], [6.171, 1.276, 19.597], [3.659, 4.091, 16.309], [2.408, 6.9, 19.543], [5.934, 6.545, 21.613], [9.276, 10.045, 18.082], [0.689, 5.128, 22.096], [2.437, 4.011, 21.815], [7.688, 8.933, 23.636], [0.688, 3.69, 23.631], [0.884, 0.332, 19.94], [9.437, 7.789, 23.204], [7.732, 0.057, 20.11], [7.628, 7.821, 19.239], [7.624, 5.338, 19.947], [5.614, 7.914, 17.601], [2.513, 2.979, 19.009], [9.295, 6.54, 19.405], [4.187, 10.38, 22.112], [10.381, 2.405, 18.427], [9.44, 6.541, 21.617], [9.791, 5.94, 15.868], [7.688, 10.381, 22.114], [5.939, 4.016, 21.817], [7.689, 1.248, 23.589], [2.438, 2.543, 23.212], [0.687, 10.38, 22.113], [9.441, 4.011, 21.813], [7.691, 5.127, 22.094], [0.691, 1.246, 23.589], [4.185, 8.932, 23.632], [9.479, 1.042, 19.501], [4.189, 1.246, 23.588], [1.044, 10.491, 16.375], [4.114, 0.366, 19.878], [9.345, 4.988, 17.998], [7.725, 2.626, 16.764], [5.938, 9.27, 21.825], [7.691, 3.69, 23.627], [5.938, 1.297, 21.63], [5.937, 7.788, 23.203], [2.804, 0.615, 17.788], [7.561, 8.981, 17.459], [7.154, 8.302, 15.584], [4.187, 5.127, 22.096], [2.436, 9.266, 21.821], [7.878, 2.487, 19.518], [9.438, 1.292, 21.631], [0.507, 7.817, 19.3], [7.686, 6.493, 23.567], [5.524, 2.857, 18.592], [0.829, 4.085, 18.25], [0.592, 5.304, 19.947], [7.321, 0.408, 15.96], [4.187, 3.688, 23.628], [7.447, 3.941, 18.194], [4.248, 9.53, 18.139], [5.852, 6.736, 19.416], [8.019, 5.157, 15.453], [9.521, 7.005, 14.315], [5.903, 5.299, 17.985], [8.527, 8.413, 14.389], [1.096, 7.323, 16.197], [2.455, 1.261, 19.63], [2.252, 3.716, 15.366], [2.028, 0.977, 16.69], [9.587, 9.355, 15.541], [2.473, 8.363, 17.7], [9.248, 7.441, 17.345], [9.41, 1.51, 15.587], [5.35, 2.745, 14.288], [2.43, 7.584, 16.445], [5.303, 7.727, 15.77], [8.142, 1.556, 16.104], [6.107, 10.34, 18.197], [4.62, 2.485, 13.175], [0.776, 4.474, 16.151], [3.516, 7.41, 15.758]]}, "structure_after_r2SCAN": {"cell_angstrom": [10.5, 10.5, 29.0], "elements": "O Si O Si O O Si Si O Si O Si O O O O Si O O O O Si Si O O O Si O O O O O Si O O O O Si O O O O Si O O Si Si Si O O O Si O O Si O O O O O O Si Si O O O O O Si Si Si Si O Hf O O Hf O O O Hf Hf O O O Hf O Hf O Hf O O Hf O O O O Hf O O O O O Hf Hf O O Hf Hf O O Hf Hf O Hf O O Hf O O O O O O O O Hf O Hf O Hf O O O O O O Hf O O O Hf Hf Hf O O O Al O Al Al B O O O O B B Al B O O O O", "tags": "00111000011111000101011110011001010101110110101111110011011000000000001111222222211212111121222212111111212122222222212111122221112212121111211111111111111111111111", "positions_angstrom": [[10.264, 2.8, 5.641], [2.263, 7.018, 7.186], [5.727, 6.53, 14.874], [7.198, 10.634, 12.381], [4.34, 8.004, 10.745], [3.798, 2.827, 8.431], [10.419, 5.594, 7.681], [8.931, 3.667, 6.15], [3.517, 6.931, 6.183], [6.842, 5.542, 14.37], [3.606, 3.488, 10.914], [4.288, 2.431, 9.898], [8.228, 4.128, 11.597], [5.924, 2.147, 9.859], [2.628, 7.058, 8.766], [5.298, 7.05, 8.007], [6.586, 6.3, 8.599], [8.277, 9.565, 12.848], [7.691, 7.498, 8.664], [8.882, 6.565, 10.829], [1.378, 5.684, 7.002], [0.836, 1.33, 12.288], [5.845, 0.601, 15.036], [9.074, 2.286, 10.004], [0.543, 0.368, 11.048], [4.754, 1.205, 6.489], [3.985, 2.627, 6.826], [6.541, 10.247, 10.963], [0.586, 0.435, 13.612], [5.816, 10.239, 8.46], [1.142, 0.468, 6.272], [4.923, 9.989, 15.783], [9.658, 3.0, 8.711], [2.063, 2.383, 15.691], [2.437, 2.69, 6.278], [2.348, 1.814, 12.371], [10.167, 6.987, 8.458], [7.666, 5.619, 11.352], [4.028, 0.807, 10.195], [6.004, 0.202, 13.494], [7.506, 3.908, 5.364], [1.607, 8.46, 10.721], [5.634, 0.494, 9.884], [3.308, 9.922, 7.582], [10.295, 2.573, 12.268], [5.055, 7.336, 6.419], [0.543, 9.56, 10.14], [9.059, 7.51, 9.526], [6.559, 5.682, 10.136], [7.856, 1.615, 12.293], [9.551, 8.954, 10.044], [3.22, 3.178, 12.476], [1.452, 8.335, 6.678], [1.031, 9.946, 8.678], [2.973, 7.863, 10.114], [2.432, 4.208, 13.417], [5.306, 8.948, 6.196], [5.27, 2.082, 15.224], [7.215, 6.046, 12.849], [5.923, 6.235, 5.554], [10.247, 4.506, 8.864], [1.723, 9.815, 7.256], [6.281, 4.722, 6.125], [6.855, 5.044, 7.614], [4.933, 3.802, 6.197], [8.547, 2.899, 7.533], [9.44, 5.187, 6.46], [0.447, 2.175, 8.126], [0.943, 2.064, 6.557], [4.836, 10.209, 7.154], [10.403, 0.509, 15.023], [8.831, 2.66, 11.555], [4.289, 5.878, 19.72], [0.418, 9.146, 17.309], [0.815, 6.947, 23.323], [0.81, 9.389, 23.385], [9.564, 3.001, 22.962], [2.561, 6.996, 21.364], [4.31, 6.946, 23.322], [2.562, 1.749, 21.38], [2.561, 8.242, 22.954], [4.2, 4.613, 17.882], [2.54, 5.968, 17.864], [9.561, 9.721, 21.571], [6.344, 4.003, 14.354], [6.064, 3.001, 22.962], [4.246, 8.478, 19.427], [6.302, 1.712, 19.335], [3.743, 4.414, 16.055], [2.539, 7.296, 19.295], [6.058, 7.0, 21.364], [9.378, 10.433, 17.868], [0.814, 5.584, 21.846], [2.562, 4.467, 21.565], [7.813, 9.389, 23.386], [0.812, 4.146, 23.381], [1.007, 0.758, 19.699], [9.562, 8.245, 22.955], [7.852, 0.501, 19.866], [7.741, 8.232, 19.038], [7.731, 5.746, 19.691], [5.704, 8.287, 17.423], [2.66, 3.388, 18.788], [9.404, 6.932, 19.187], [4.312, 10.836, 21.862], [10.544, 2.78, 18.154], [9.565, 6.997, 21.368], [9.906, 6.273, 15.725], [7.813, 10.837, 21.865], [6.064, 4.472, 21.567], [7.813, 1.704, 23.339], [2.562, 2.999, 22.963], [0.812, 10.836, 21.863], [9.566, 4.467, 21.563], [7.815, 5.583, 21.844], [0.815, 1.702, 23.339], [4.31, 9.387, 23.383], [9.596, 1.464, 19.244], [4.313, 1.701, 23.338], [1.1, 10.845, 16.195], [4.229, 0.809, 19.638], [9.502, 5.36, 17.81], [7.849, 2.884, 16.558], [6.063, 9.725, 21.575], [7.816, 4.146, 23.377], [6.063, 1.753, 21.38], [6.061, 8.243, 22.954], [2.886, 0.997, 17.56], [7.666, 9.355, 17.255], [7.214, 8.592, 15.415], [4.312, 5.583, 21.846], [2.561, 9.722, 21.572], [8.015, 2.918, 19.226], [9.563, 1.748, 21.382], [0.624, 8.213, 19.104], [7.81, 6.949, 23.317], [5.657, 3.268, 18.303], [0.976, 4.469, 18.042], [0.74, 5.711, 19.714], [7.392, 0.695, 15.704], [4.311, 4.144, 23.379], [7.574, 4.352, 17.849], [4.349, 9.926, 17.932], [5.974, 7.131, 19.187], [8.072, 5.451, 15.502], [9.552, 7.238, 14.141], [6.016, 5.705, 17.735], [8.589, 8.656, 14.251], [1.172, 7.685, 15.999], [2.577, 1.68, 19.386], [2.314, 4.051, 15.144], [2.091, 1.335, 16.472], [9.643, 9.632, 15.391], [2.585, 8.734, 17.47], [9.347, 7.801, 17.171], [9.47, 1.784, 15.278], [5.398, 3.058, 14.245], [2.518, 7.932, 16.227], [5.372, 8.035, 15.611], [8.219, 1.84, 15.845], [6.217, 10.725, 17.984], [4.668, 2.904, 13.12], [0.886, 4.83, 15.952], [3.596, 7.724, 15.539]]}, "run_times": ["melt and quench of 2 cells with the learned potential PET-MAD, 64 runs (164 atoms): 2,103 to 6,297 s each on 4 vCPUs (AMD EPYC, Intel Xeon).", "r²SCAN relaxation, 128 runs (164 atoms): 118 to 925 s each on 16 vCPUs (AMD EPYC, Intel Xeon).", "HSE06 single point, 4 runs (164 atoms): 369 to 558 s each on 16 vCPUs (AMD EPYC)."]}